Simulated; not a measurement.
{"material": "amorphous Si₆₄N₁₆H₁₅O₅ at 2.135 g/cm³", "family": "covalent amorphous films", "design": {"base": "Si", "second": "N", "second_percent": 16, "third": "O", "third_percent": 5, "fourth": "H", "fourth_percent": 15, "packing": 88}, "nominal_atomic_percent": {"H": 15.0, "N": 16.0, "O": 5.0, "Si": 64.0}, "method": "One cell of this glass, which learned potentials quenched from the melt and DFT then relaxed. One cell's values scatter about the glass's. Springs hindered gas molecules from forming while it was hot, and O from bonding to C or H. The density is an input. So fast a quench leaves far more dangling bonds than a real film has, and the composition may really crystallise or unmix. VASP then calculated the cells in r²SCAN+rVV10 at one k-point, without spin. A cell counts as relaxed if no force is over 0.15 eV/Å. A learned potential proposes how the ions follow a strain or a field, and directions in which it slides are pinned. That can leave one cell's modulus a fifth too high. The moduli are Voigt's averages, an upper bound. Neighbours are counted within 0.4 Å of the sum of their covalent radii but not across four-membered rings, and their means are over the atoms other than hydrogen. The mean bond length averages each kind of bond's median, and leaves out bonds to hydrogen. The formation energy is from the elements' crystals and molecules, whose runs had their own cutoff and k-meshes, with no correction. The electrons' responses are plain r²SCAN's. The spectrum is of independent electrons on a finer mesh, with the empty bands raised by HSE06's shift. The index is at 633 nm, from ε∞ in a finite field, with that spectrum's dispersion. A defect's absorption can pull a cell's index below √ε∞.", "check_against_measurements": {"summary": "Against measurements on deposited films, at their measured densities, this method's mean error, and its root-mean-square error in a change, were: Young's modulus 15% high and 31% (9 cases, and 4 with no value); index 31% high and 76% (10 cases, and 7 with no value); dielectric constant κ 4% low and 23% (13 cases, and 1 with no value). Over amorphous materials of all sorts, they were 1% high and 2% for 50 bond lengths, and 1% high and 13% for 53 coordination numbers. The index did no better than predicting no change. No formation energy or thermal conductivity was compared.", "properties": {"Young's modulus": {"bar": "missed, with an error in a change of 31%, against a bar of 22% and 143% for predicting no change", "least_change_taken_as_resolved": "37%"}, "dielectric constant κ": {"bar": "missed, with an error in a change of 23%, against a bar of 15% and 40% for predicting no change", "least_change_taken_as_resolved": "27%"}, "mean bond length": {"bar": "missed, with an error in a change of 2.7% among films, against a bar of 2% and 22% for predicting no change", "least_change_taken_as_resolved": "4%"}, "mean coordination number": {"bar": "missed, with an error in a change of 13% (15% among films), against a bar of 10% and 69% for predicting no change", "least_change_taken_as_resolved": "17%"}}, "failed": {"refractive index": "an error in a change of 76%, against a bar of 3.5% and 18% for predicting no change"}}, "atoms_in_the_cell": {"H": 16, "N": 18, "O": 6, "Si": 71}, "density_g_per_cm3": 2.135, "youngs_modulus_gpa": 91.393, "mean_coordination": 3.684, "mean_bond_length_angstrom": 2.137, "formation_energy_ev_per_atom": -0.306, "pressure_gpa": -2.567, "static_dielectric_constant": 10.723, "refractive_index": 3.296, "bulk_modulus_gpa": 52.11, "shear_modulus_gpa": 37.838, "electronic_dielectric_constant": 8.57, "hse06_gap_between_levels_at_gamma_ev": 1.098, "failures": [], "structure_from_the_learned_potential": {"cubic_cell_side_angstrom": 12.241, "positions_angstrom": {"H": [[0.678, 2.783, 9.14], [6.715, 7.635, 11.064], [5.422, 9.286, 10.252], [11.043, 6.62, 2.98], [11.416, 8.003, 6.515], [11.75, 5.874, 11.543], [12.086, 5.784, 6.748], [8.974, 8.25, 0.232], [8.817, 6.061, 10.909], [0.809, 3.406, 3.491], [9.642, 7.447, 10.719], [11.195, 4.516, 4.462], [11.31, 6.648, 9.003], [0.795, 4.883, 10.25], [0.122, 3.601, 7.113], [8.914, 4.685, 5.077]], "N": [[9.232, 6.811, 7.366], [9.018, 6.799, 10.225], [4.571, 7.3, 6.926], [7.126, 9.583, 6.377], [5.308, 2.517, 6.502], [2.55, 5.375, 3.761], [7.259, 4.435, 7.112], [4.679, 4.811, 8.186], [2.308, 4.819, 6.512], [6.85, 8.679, 3.51], [4.888, 4.987, 5.403], [7.015, 6.864, 5.695], [3.319, 2.802, 4.625], [9.791, 9.751, 7.505], [9.256, 8.618, 5.052], [7.232, 11.605, 7.85], [6.726, 6.72, 8.588], [7.857, 9.287, 9.368]], "O": [[1.249, 0.709, 1.307], [11.524, 2.06, 0.044], [9.95, 0.934, 10.583], [11.445, 11.751, 0.221], [9.917, 3.485, 10.695], [8.836, 2.077, 0.544]], "Si": [[0.497, 6.665, 0.095], [6.548, 12.077, 2.34], [2.938, 8.996, 12.02], [1.62, 3.78, 9.715], [4.977, 6.513, 8.46], [3.061, 4.119, 7.962], [7.44, 7.69, 9.787], [2.818, 5.991, 0.02], [9.751, 3.718, 9.031], [11.325, 10.288, 0.965], [9.528, 10.227, 4.253], [2.828, 3.797, 0.994], [5.204, 3.936, 1.166], [3.429, 11.253, 11.552], [3.437, 7.197, 10.29], [11.027, 2.968, 7.111], [5.279, 6.679, 5.405], [6.732, 5.437, 2.103], [0.571, 11.439, 6.943], [4.106, 1.995, 7.757], [7.724, 9.989, 2.622], [1.096, 10.273, 4.916], [4.726, 0.391, 0.761], [5.579, 4.19, 6.789], [9.335, 0.113, 5.424], [9.781, 1.787, 3.777], [7.62, 6.167, 7.151], [5.366, 12.124, 4.461], [1.394, 4.548, 2.731], [6.588, 11.992, 9.572], [5.099, 2.353, 11.637], [8.982, 9.715, 0.541], [5.011, 2.212, 4.779], [8.12, 1.784, 2.066], [8.474, 0.705, 7.531], [1.8, 7.621, 8.656], [5.916, 2.013, 9.446], [8.085, 9.97, 7.784], [1.805, 8.098, 5.339], [3.004, 11.79, 4.785], [11.666, 10.825, 3.328], [1.821, 0.412, 10.48], [11.45, 0.847, 6.128], [2.245, 1.575, 3.893], [8.277, 10.602, 10.559], [1.268, 6.227, 6.765], [3.681, 7.64, 1.623], [7.711, 3.008, 8.151], [10.065, 3.756, 5.055], [3.229, 4.499, 5.053], [4.111, 10.54, 7.654], [2.783, 2.443, 11.221], [2.784, 0.07, 7.116], [2.718, 1.42, 1.637], [0.164, 8.951, 9.63], [9.773, 12.052, 9.414], [9.982, 8.261, 6.587], [2.167, 7.056, 3.335], [11.197, 10.481, 8.396], [10.021, 2.147, 11.653], [9.971, 6.081, 8.771], [6.071, 10.992, 6.497], [4.806, 10.575, 9.848], [3.316, 8.481, 7.031], [0.271, 0.721, 12.223], [5.639, 7.378, 3.105], [0.55, 8.926, 11.886], [12.046, 0.969, 3.872], [0.13, 6.442, 2.323], [7.53, 8.417, 5.111], [6.492, 3.269, 3.061]]}}, "structure_relaxed_by_dft": {"cubic_cell_side_angstrom": 12.241, "positions_angstrom": {"H": [[0.524, 2.961, 9.31], [6.837, 7.572, 11.088], [5.384, 9.249, 10.231], [11.078, 6.709, 3.082], [11.46, 8.007, 6.474], [11.751, 5.853, 11.606], [12.067, 5.74, 6.611], [9.039, 8.225, 0.22], [9.123, 6.28, 10.952], [0.806, 3.398, 3.581], [9.903, 7.62, 10.312], [11.157, 4.571, 4.477], [11.417, 6.302, 8.866], [0.957, 5.085, 10.31], [0.112, 3.6, 7.117], [8.849, 4.624, 5.072]], "N": [[9.262, 6.788, 7.323], [9.169, 6.872, 10.116], [4.55, 7.295, 6.965], [7.141, 9.575, 6.371], [5.28, 2.513, 6.495], [2.556, 5.382, 3.793], [7.246, 4.42, 7.115], [4.669, 4.802, 8.193], [2.315, 4.81, 6.542], [6.842, 8.666, 3.51], [4.877, 4.993, 5.416], [7.001, 6.864, 5.709], [3.307, 2.791, 4.632], [9.818, 9.76, 7.494], [9.262, 8.633, 5.044], [7.217, 11.59, 7.85], [6.743, 6.712, 8.591], [7.845, 9.282, 9.353]], "O": [[1.247, 0.74, 1.291], [11.511, 2.074, 0.025], [9.923, 0.919, 10.581], [11.465, 11.768, 0.189], [9.88, 3.459, 10.666], [8.812, 2.06, 0.543]], "Si": [[0.47, 6.677, 0.159], [6.534, 12.071, 2.332], [2.909, 9.042, 12.064], [1.61, 3.87, 9.783], [4.977, 6.506, 8.493], [3.047, 4.108, 7.995], [7.515, 7.66, 9.781], [2.796, 6.044, 0.058], [9.684, 3.681, 9.017], [11.342, 10.313, 0.946], [9.507, 10.245, 4.235], [2.857, 3.856, 1.054], [5.228, 3.905, 1.236], [3.419, 11.271, 11.54], [3.368, 7.227, 10.28], [11.015, 2.96, 7.094], [5.258, 6.696, 5.423], [6.774, 5.43, 2.121], [0.555, 11.441, 6.957], [4.076, 1.973, 7.74], [7.702, 9.973, 2.605], [1.088, 10.261, 4.928], [4.718, 0.402, 0.727], [5.561, 4.187, 6.79], [9.32, 0.125, 5.388], [9.813, 1.8, 3.737], [7.631, 6.157, 7.149], [5.36, 12.112, 4.458], [1.392, 4.523, 2.791], [6.558, 11.961, 9.586], [5.104, 2.374, 11.647], [8.997, 9.689, 0.529], [5.013, 2.21, 4.771], [8.122, 1.768, 2.081], [8.434, 0.698, 7.484], [1.684, 7.635, 8.673], [5.874, 1.971, 9.447], [8.111, 9.966, 7.772], [1.806, 8.087, 5.353], [2.996, 11.769, 4.752], [11.661, 10.828, 3.336], [1.835, 0.469, 10.447], [11.441, 0.838, 6.12], [2.235, 1.575, 3.887], [8.277, 10.583, 10.538], [1.236, 6.202, 6.765], [3.68, 7.675, 1.647], [7.66, 2.971, 8.136], [10.048, 3.756, 5.049], [3.225, 4.496, 5.073], [4.101, 10.527, 7.642], [2.792, 2.486, 11.235], [2.772, 0.061, 7.087], [2.717, 1.441, 1.627], [12.027, 8.677, 9.707], [9.768, 12.054, 9.394], [10.016, 8.264, 6.572], [2.191, 7.069, 3.354], [11.237, 10.461, 8.455], [9.998, 2.138, 11.646], [9.989, 5.997, 8.708], [6.07, 10.962, 6.485], [4.781, 10.551, 9.839], [3.275, 8.474, 7.069], [0.281, 0.749, 12.192], [5.646, 7.357, 3.087], [0.547, 8.92, 11.89], [12.055, 0.97, 3.867], [0.126, 6.426, 2.394], [7.534, 8.407, 5.109], [6.503, 3.258, 3.102]]}}, "run_times": ["melt and quenches on learned NEPs in LAMMPS, and an anneal on PET-MAD-S 1.6, 6 runs (109 to 114 atoms): 4,905 to 5,211 s each on 4 vCPUs (AMD EPYC).", "r²SCAN+rVV10 relaxation in VASP, 6 runs (109 to 114 atoms): 392 to 1,427 s each on 16 vCPUs (AMD EPYC, Intel Xeon).", "r²SCAN response to a field in VASP, with no result: 109 s on 16 vCPUs (AMD EPYC).", "r²SCAN+rVV10 elastic constants in VASP, 6 runs (109 to 114 atoms): 1,155 to 1,651 s each on 16 vCPUs (AMD EPYC).", "HSE06 levels in VASP, 4 runs (109 to 114 atoms): 143 to 200 s each on 16 vCPUs (AMD EPYC, Intel Xeon).", "r²SCAN optical spectrum in VASP, 4 runs (109 to 114 atoms): 626 to 834 s each on 16 vCPUs (AMD EPYC, Intel Xeon).", "r²SCAN response to a field in VASP, 3 runs (109 to 114 atoms): 1,521 to 2,798 s each on 16 vCPUs (AMD EPYC, Intel Xeon).", "r²SCAN+rVV10 force constants in VASP, 3 runs (109 to 114 atoms): 735 to 1,147 s each on 16 vCPUs (AMD EPYC, Intel Xeon)."]}